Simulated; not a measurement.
{"formula": "HgNi2Br6", "space_group": "P-31m", "property": "magnetic ground state among collinear orders", "method": {"name": "r²SCAN+U+rVV10 (U = 2.4 eV on Ni)", "program": "dft", "known_error": "On oxides and halides with a U in our tests, it told rightly whether a magnet has a net moment or is an antiferromagnet in 158 of 184, missed measured ordered moments by 0.3 μB on average, and gave an order to 10 of 11 that really have none. Its competing phases and elements may have used any of our builds. Put on one zero, their energies agreed within 0.13 meV per atom in nine of ten, but about one magnetic run in fifty ended in another state."}, "notes": ["The moments are spins alone, and a site's is that within a sphere whose radius is about 0.4 of its atom's shortest bond.", "The values with spin–orbit coupling rest on a further run, with no atom moved and the spins started along c. All the others leave it out.", "In our tests on five chlorides and bromides, the gap in r²SCAN with a U was up to 1.5 eV too narrow.", "With spin–orbit coupling a gap in r²SCAN+U+rVV10 is usually too narrow, so it needn't be nearer the real one than the gap without."], "caution": "Some of these results are doubtful; see the notes after them.", "values": {"magnetic_order": "antiferromagnetic", "kind_of_order_is_decided_in_this_method": true, "net_moment_μB_per_formula_unit": 0.0, "site_moments_μB": {"Ni": [1.63, -1.63], "Br": [0.09, -0.09]}, "with_spin_orbit": {"sizes_of_spin_moments_μB": {"Ni": 1.63}}, "without_it_on_the_same_k_points": {"sizes_of_spin_moments_μB": {"Ni": 1.63}}, "list_of_orders": [{"order": "the ground state's order (spins opposed in none of the Ni–Ni pairs at 3.79 Å and all at 6.22 Å)", "energy_meV_per_magnetic_atom": -1.8}, {"order": "parallel spins", "energy_meV_per_magnetic_atom": 0}, {"order": "spins opposed in 1/3 of the Ni–Ni pairs at 3.79 Å and none at 6.22 Å", "energy_meV_per_magnetic_atom": 0.8}, {"order": "spins opposed in 1/3 of the Ni–Ni pairs at 3.79 Å and all at 6.22 Å", "energy_meV_per_magnetic_atom": 1.3}, {"order": "spins opposed in all of the Ni–Ni pairs at 3.79 Å and all at 6.22 Å", "energy_meV_per_magnetic_atom": 5.3}]}, "structure": {"cell": {"a": 6.569, "c": 6.219}, "sites": [["Hg", "1a", 0, 0, 0], ["Ni", "2c", "1/3", "2/3", 0], ["Br", "6k", 0.3599, 0, 0.2377]], "relaxed_in": "r²SCAN+U+rVV10 (U = 2.4 eV on Ni)", "starting_structure": "a calculated one from the Alexandria database"}, "ground_state": {"method": "r²SCAN+U+rVV10", "program": "dft", "energy_above_hull_meV_per_atom": 26}, "notes_on_the_results": {"notes": ["By their coarse meshes of k-points, the list's energies can be several meV off.", "Spins are parallel out to 3.79 Å, and opposed in all of the Ni–Ni pairs at 6.22 Å and in none at 6.57 Å. The spins form alternating (001) layers, 6.2 Å apart.", "This is the lowest state found from 14 collinear starts. The list's distances and energies, per Ni, are from rougher runs with fewer k-points, on the structure relaxed from parallel spins. With the full k-points, and relaxed only where that promised a gain, this state lies 1.8 meV per Ni below parallel spins. Relaxing this order promised next to no gain, so its structure is the one to which the parallel start relaxed. The list leaves out further states, from +4.0 up."]}}